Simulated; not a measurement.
{"formula": "Ca3Pt4Al4", "space_group": "I-43m", "property": "orbital make-up of the electronic states", "method": {"name": "r²SCAN, with Löwdin's projections of the states", "program": "our DFT code", "known_error": "In our tests on 61 crystals, our DFT code and VASP agreed within 0.05 eV on a centre and 1 point on a share nine times in ten, but another choice of orbitals often changes a share by 10 to 60% of itself, and typically moves a centre by 0.1 eV, or by 0.3 for an early metal's d and 0.7 for a metal's p."}, "notes": ["Our DFT code projects the states on free atoms' orbitals, made orthogonal by Löwdin's method, and our own script averages over energy, so counts and shares are approximate.", "A shell's centre is the mean energy of the middle 80% of its filled states, over all its element's atoms, and its marks are the means around their 10% and 90% points. Its count includes its share of the bonds, so a formally empty shell has one too.", "Energies are from the Fermi level, and states are counted down to −12 eV, or −17 for Al 3p. A shell may have gaps between its marks, so its centre is a mean and needn't be a level. Weight in a distant band can pull a mark far out, and the centre too.", "Densities of states are of both spins, and are converged to about 5%, except beside narrow peaks and in dips. Those at the Fermi level are averaged over about 0.1 eV, so beside a steep edge they take in its tail.", "The rest of the states lies in shells that aren't named, such as most elements' outer s, or in no orbital, as between the atoms. Most metals' empty p shells aren't projected on, so their neighbours' counts and shares take in part of that weight.", "The empty d shell of Ca is projected on for the shares, and not for the counts.", "The d shell of Ca is wide enough to take in part of the neighbours' states, so its weight at the Fermi level can be too high.", "These states are calculated without spin–orbit coupling, which would split Pt 5d."], "caution": "The crystal's structure or ground state is in some doubt; see the notes after the results.", "values": {"filled_shells": {"Pt 5d": {"electrons_per_atom": 9.3, "centre_eV": -3.56, "lower_mark_eV": -4.9, "upper_mark_eV": -2.5}, "Al 3p": {"electrons_per_atom": 2.4, "centre_eV": -3.42, "lower_mark_eV": -7.0, "upper_mark_eV": -0.4}}, "states_at_the_fermi_level_per_eV_per_atom": 0.46, "mean_states_per_eV_per_atom_in_ranges_from_the_fermi_level": {"−1.5 to 0 eV": 0.35, "−0.3 to 0 eV": 0.4, "0 to 0.3 eV": 0.59, "0 to 1.5 eV": 0.4}, "shares_at_the_fermi_level_percent": {"Al 3p": 51, "Ca 3d": 16, "Pt 5d": 16, "the rest": 17}, "states_at_the_fermi_level_per_eV_per_atom_of_its_element": {"Ca 3d": 0.27, "Pt 5d": 0.2, "Al 3p": 0.64}}, "structure": {"cell": {"a": 7.702}, "sites": [["Ca", "6b", 0, 0.5, 0.5], ["Pt", "8c", 0.1848, 0.1848, 0.1848], ["Al", "8c", 0.3673, 0.3673, 0.3673]], "relaxed_in": "r²SCAN", "starting_structure": "a calculated one from the Alexandria database"}, "ground_state": {"method": "r²SCAN", "program": "our DFT code", "energy_above_hull_meV_per_atom": 70, "magnetic_order": "none"}, "notes_on_the_results": {"notes": ["Within 1.5 eV of the Fermi level the density of states, per eV and atom and averaged over about 0.1 eV, is highest (0.66) at +0.85 eV. It stays above half of that from +0.63 to +1.13 eV. Within 1.5 eV of the Fermi level it is lowest (0.20) at +1.45 eV.", "The remaining notes are on the crystal's structure and ground state.", "Another structure of this formula, one built by analogy with a form of Ba₃Pt₄Al₄, in space group Cmcm, lies 6 meV per atom below the crystal."]}, "run_times": {"this_property": ["Our DFT code, r²SCAN single point with density of states, 2 runs (11 atoms, 7×7×7 k-mesh, 12×12×12 k-mesh for the density of states): 15 to 16 s each on 16 vCPUs (AMD EPYC).", "Of these, the runs added for the analysis of the shells (methods run: r²SCAN) used 4.0 vCPU-minutes.", "Of these, the runs added for the analysis of the Fermi level (methods run: r²SCAN) used 4.3 vCPU-minutes.", "A calculation may also rest on runs that weren't added for it."]}}